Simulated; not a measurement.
{"formula": "CaZn2Ti2O7", "space_group": "Imm2", "property": "phonon spectrum", "method": {"name": "harmonic phonons by finite displacements in r²SCAN", "program": "The DFT code for the forces and phonopy 4.13 for the interpolation, with our own scripts for the force constants and sums", "known_error": "In our tests of r²SCAN on insulators without moments, the highest optical frequency at Γ, without any longitudinal shift, was typically 1.3% from the measured one (91 crystals) and the entropy at 298 K 1.2% (62), with nine in ten within about 6 and 4%, but one soft polar mode was 30% too low."}, "notes": ["The force constants are from frozen waves at 5 distinct wavevectors, on a superlattice that is at least 7 Å across.", "The LO–TO splitting is from Born charges and ε∞ found by perturbation theory with r²SCAN.", "The optical frequencies at Γ are without the shift of the longitudinal modes.", "The sums over the modes are given whether or not the crystal survives to each temperature, and leave out anharmonicity and thermal expansion.", "An instability between the calculated wavevectors could be missed, as could a weak one to a uniform strain.", "The Debye temperature is that of a Debye spectrum with the same mean frequency, and can lie far from the usual one, which rests on the sound waves.", "The dispersion's lines are in the reciprocal axes of the conventional cell, and run from Γ up to the wave that doubles the primitive cell. A point with * is interpolated, which is least sure for the lowest branches, and can make a real mode imaginary. At ζ = 0 the longitudinal modes have their shift for that direction. On a superlattice under 10 Å across, a low mode with * can be off by half or more, as one was in our test of HfVGe. Here the interpolation may well make the lowest modes too soft.", "Wavevectors q are in the reciprocal axes of the conventional cell. After ≡ comes the shortest equivalent one.", "The remaining notes are on the crystal's structure and ground state.", "In a wide-gap oxide of Ti, V, Nb, Ta, Mo or W, the gap in r²SCAN is typically 0 to 15% below the measured edge of absorption, by our tests."], "caution": "Some of these results are doubtful; see the notes after them.", "structure": {"cell": {"a": 3.569, "b": 16.103, "c": 4.915}, "sites": [["Ca", "2a", 0, 0, 0], ["Zn", "4d", 0, 0.2799, 0.4422], ["Ti", "4d", 0, 0.389, 0.939], ["O", "2b", 0, 0.5, 0.8087], ["O", "4d", 0, 0.1166, 0.3151], ["O", "4d", 0, 0.2665, 0.8498], ["O", "4d", 0, 0.3985, 0.3032]], "relaxed_in": "r²SCAN", "starting_structure": "a calculated one from the Alexandria database"}, "values": {"has_imaginary_modes": false, "highest_frequency_cm-1": 846, "optical_frequencies_at_gamma_cm-1": [121, 125, 125, 125, 153, 160, 183, 187, 203, 205, 215, 272, 273, 275, 311, 320, 328, 353, 354, 358, 413, 450, 482, 482, 490, 499, 528, 568, 604, 612, 690, 714, 754], "highest_longitudinal_frequency_at_gamma_cm-1": 833, "frequencies_at_zone_boundary_cm-1": {"q = (0, 0, 1) ≡ (0, 1, 0)": [69, 74, 76, 77, 118, 123, 137, 142, 148, 172, 187, 200, 223, 223, 272, 276, 286, 301, 329, 332, 359, 372, 426, 442, 457, 458, 493, 511, 513, 539, 595, 618, 619, 695, 718, 824], "q = (1/2, 0, 1/2)": [84, 98, 106, 117, 122, 132, 166, 173, 176, 189, 213, 220, 222, 259, 288, 296, 321, 343, 362, 362, 393, 399, 405, 430, 447, 455, 474, 490, 530, 542, 583, 584, 702, 704, 807, 841], "q = (0, 1/2, 1/2)": [85, 98, 109, 111, 117, 135, 136, 148, 161, 169, 174, 177, 213, 216, 259, 262, 264, 313, 325, 352, 360, 361, 389, 424, 455, 466, 476, 499, 513, 528, 564, 598, 613, 687, 802, 819], "q = (1/2, 1/2, 0)": [92, 113, 127, 137, 156, 157, 185, 192, 202, 216, 219, 231, 259, 269, 276, 291, 306, 307, 333, 372, 400, 408, 422, 438, 438, 447, 465, 496, 530, 553, 590, 590, 684, 689, 802, 841]}, "dispersion_cm-1": {"(ζ, 0, 0)": {"ζ = 0": [0, 0, 0, 121, 125, 125, 126, 153, 160, 183, 187, 203, 205, 215, 272, 275, 275, 311, 320, 328, 353, 358, 413, 438, 450, 482, 490, 499, 528, 545, 568, 604, 690, 714, 754, 833], "ζ = 1/2*": [100, 102, 127, 143, 153, 157, 183, 201, 202, 206, 217, 236, 258, 270, 276, 293, 303, 308, 329, 377, 400, 410, 417, 437, 439, 448, 465, 496, 530, 553, 589, 591, 684, 689, 802, 841], "ζ = 1": [69, 74, 76, 77, 118, 123, 137, 142, 148, 172, 187, 200, 223, 223, 272, 276, 286, 301, 329, 332, 359, 372, 426, 442, 457, 458, 493, 511, 513, 539, 595, 618, 619, 695, 718, 824]}, "(0, ζ, 0)": {"ζ = 0": [0, 0, 0, 121, 125, 125, 127, 153, 160, 187, 195, 205, 211, 227, 272, 273, 275, 311, 328, 349, 354, 358, 408, 450, 462, 482, 490, 492, 499, 568, 602, 604, 612, 698, 714, 826], "ζ = 1/2*": [37, 40, 64, 103, 104, 131, 136, 151, 166, 171, 187, 204, 216, 225, 272, 276, 280, 308, 325, 341, 356, 366, 416, 448, 459, 466, 492, 504, 505, 552, 599, 612, 615, 697, 716, 825], "ζ = 1": [69, 74, 76, 77, 118, 123, 137, 142, 148, 172, 187, 200, 223, 223, 272, 276, 286, 301, 329, 332, 359, 372, 426, 442, 457, 458, 493, 511, 513, 539, 595, 618, 619, 695, 718, 824]}, "(0, 0, ζ)": {"ζ = 0": [0, 0, 0, 121, 125, 125, 126, 153, 160, 183, 187, 203, 215, 222, 273, 275, 280, 320, 326, 332, 353, 354, 392, 413, 454, 482, 482, 490, 528, 539, 569, 604, 612, 690, 754, 822], "ζ = 1/2*": [86, 100, 105, 111, 117, 135, 136, 149, 161, 171, 174, 176, 212, 217, 262, 262, 263, 315, 319, 350, 360, 361, 397, 421, 458, 462, 476, 499, 519, 521, 566, 598, 613, 686, 803, 818], "ζ = 1": [69, 74, 76, 77, 118, 123, 137, 142, 148, 172, 187, 200, 223, 223, 272, 276, 286, 301, 329, 332, 359, 372, 426, 442, 457, 458, 493, 511, 513, 539, 595, 618, 619, 695, 718, 824]}}, "density_of_states": {"bin_width_cm-1": 50, "percent_of_modes": [1, 5, 11, 11, 9, 8, 8, 8, 8, 7, 6, 6, 1, 4, 2, 1, 4]}, "mean_frequency_cm-1": 355, "mean_frequency_by_element_cm-1": {"Ca": 200, "Zn": 174, "Ti": 352, "O": 430}, "debye_temperature_of_the_mean_frequency_K": 681, "widest_gap_cm-1": 0, "zero_point_energy_meV_per_atom": 66.0, "vibrational_free_energy_meV_per_atom": {"50 K": 66, "100 K": 64, "200 K": 55, "298 K": 39, "600 K": -48, "1000 K": -218}, "vibrational_entropy_J_per_K_mol_atoms": {"50 K": 1.2, "100 K": 4.7, "200 K": 12.6, "298 K": 19.5, "600 K": 34.5, "1000 K": 46.7}, "isochoric_heat_capacity_J_per_K_mol_atoms": {"50 K": 2.8, "100 K": 7.9, "200 K": 15.3, "298 K": 19.2, "600 K": 23.1, "1000 K": 24.3}, "isochoric_specific_heat_at_298_K_J_per_g_K": 0.607, "mean_on_site_force_constant_N_per_m": {"Ca": 110, "Zn": 153, "Ti": 457, "O": 209}, "rms_displacement_along_one_axis_at_298_K_Å": null, "rms_displacement_along_one_axis_at_0_K_Å": null, "rms_displacement_by_axis_at_298_K_Å": null}, "ground_state": {"method": "r²SCAN", "program": "dft", "energy_above_hull_meV_per_atom": 58, "magnetic_order": "none"}, "notes_on_the_results": {"notes": ["No mode is imaginary at the wavevectors that were calculated. Between them the interpolation dips to 17i cm⁻¹ in a few modes, which is probably its own error. Calculated directly at q = (1/8, 0, 1/8), where it gave 14i, the lowest mode is 43 cm⁻¹.", "The zone's boundary is listed only where a wave doubles the cell. The softest mode there has 60% of its kinetic energy on Zn, 24% on O and 14% on Ti, and moves the atoms mostly along c.", "The spectrum has no gap wider than 6 cm⁻¹.", "The displacements are unsettled and may be far off, and the sums at 50 to 200 K are less sure than the rest, since they rest on the longest waves, which the interpolation makes too soft."]}, "run_times": {"this_property": ["r²SCAN single point, 26 runs (12 atoms): from 10 s (120 k-points) to 20 s (160 k-points) on 4 vCPUs (AMD EPYC), summing to 6.5 min.", "r²SCAN single point, 92 runs: from 7 s (24 atoms, 60 k-points) to 78 s (96 atoms, 20 k-points) on 16 vCPUs, summing to 34 min.", "r²SCAN DFPT permittivity and Born charges with their ground state (12 atoms, 80 k-points, further k-points of its own for the field's response): 8 s on 16 vCPUs (AMD EPYC).", "phonopy, phonon spectrum and thermal properties from given force constants (12 atoms): 6 s on 4 vCPUs (AMD EPYC).", "phonopy, phonon density of states from given force constants (12 atoms): 4 s on 4 vCPUs (AMD EPYC).", "phonopy, phonon dispersion from given force constants (12 atoms): 2 s on 4 vCPUs (AMD EPYC).", "Together these used 9.6 vCPU-hours."]}}